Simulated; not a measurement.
{"case": "Ge in place of Si at the interface of SiO₂ on 4H-SiC(0001)", "method": "The results below are calculated by density functional theory, and not measured. Each follows the name of its functional. The learned potential PET-MAD relaxed 132 starting structures. From its lowest, r²SCAN in our DFT code (PAW, 500 eV, Gaussian smearing of 0.1 eV) relaxed 17 to 0.02 eV/Å on a shifted 3×3 k-mesh, and gave the listed sites' values on 6×6. The slab has a dipole correction. Its two ends are held, at the distance that PET-MAD's relaxation or else the clean cell gave, unless r²SCAN's stress across it was over 0.3 GPa and so reset that. HSE06, also in our DFT code, ran on the whole cell at r²SCAN's structures. Its value is its difference from r²SCAN on 3×3, added to r²SCAN's. Taking that on 2×2 instead moves the energies and shifts that are given by up to 0.01 eV. For the lower density, only each region's lowest site, and any undistorted rival of a distorted one, were relaxed again by r²SCAN in a wider cell, with spin where they had it and values on 3×3. The meshes leave a change of under about 0.03 eV between the densities unresolved. A site has spin only where a moment is given. Nothing has spin–orbit coupling.", "check_against_measurements": "This method failed its check against measurements: at Si/SiO₂, r²SCAN missed six segregation energies from silicon's interior by 0.46 eV (root mean square), binding all five donors and acceptors 0.4 to 0.5 eV too weakly, and HSE06 did no better. Four energies that involve the oxide's interior put the dopant 2.5 to 4.6 eV too high there, and five potential steps missed measured changes in the band offset, mostly at unknown densities of dopant, by 1.06 eV, against 0.64 eV for guessing no change. No measurement tested the offsets themselves, which site is lowest, or any interface but SiO₂ on Si and on SiC.", "numerical_checks": "In 13 cases at insulators, r²SCAN single points in VASP came within 0.06 eV of our DFT code's for one segregation energy each and any shift, and a finer k-mesh moved those by up to 0.03 eV. A longer search found one lower site for that energy, of N by 0.18 eV, and a form of Se in Si that only a dense sheet can take.", "limits": "This is one ordered interface at 0 K, with one dopant atom in each cell. It has no steps, dislocations, vacancies, clusters or second phases, which can dominate a real sample, and nothing tests whether so much of the dopant would dissolve.", "interface": "Calculated figures here are r²SCAN's, unless another method is named. The slab has 24 Å of 4H-SiC(0001), at r²SCAN's lattice constant (a = 3.077 Å), under 14 Å of SiO₂. This is its Si face, with no excess carbon. Its top bilayer is turned against the next, so the outer C plane is on a hexagonal site. The oxide strains that face, and stretches some Si–C bonds to 1.95 Å, against 1.89 in the crystal. The crystal is polar, and the clean slab has no carriers to screen that, so an electron's energy in it rises by 0.20 eV/nm towards the oxide. A dopant's carriers can screen this field, which then adds to its shift. The oxide is one small network of SiO₄ tetrahedra, of about 2.3 g/cm³ on average, which stands in for the glass but repeats with the cell. The middle of its widest cage is about 3.1 Å from the nearest atom. No bond dangles, and hydrogen closes both outer faces. The cell has seven Si atoms that bond both to O and to the semiconductor, with which they are counted. They lie in one plane, and each has one O neighbour. It is from 192 networks that were annealed by switching bonds under a model of springs. Of the denser ones, the learned potential PET-MAD picked and annealed four of low energy, and r²SCAN's energies chose among those. A real interface has many local structures, and this is only one. It was relaxed in r²SCAN with its top free, and its outer atoms at both ends are held from then on. Two dozen coolings of 3 ps with PET-MAD, which began at 700 to 1900 K, reached no lower structure (by more than 0.015 eV, once r²SCAN had relaxed the nearest).", "definitions": "The segregation energy is that of the cell with Ge on the lowest site found at the interface, less that with it on the lowest found in one side's interior, both in place of Si. It is negative where the dopant prefers the interface, which reaches from about 3.6 Å under the boundary to 3.6 Å over it. The boundary is the height at which 4H-SiC, below, meets SiO₂. The energies in sites count from that lowest site at the interface. Every cell is neutral and has one dopant, so in an interior too the dopants form a sheet. Its carriers can pass to the other side, 1 to 2 nm away, so that reference isn't a bulk crystal's at a set Fermi level. The shift, or potential step, is the rise that the dopant gives to the bands of SiO₂ against those of 4H-SiC, from the electrostatic potential at each side's deep atoms. It wasn't tried in place of C or O or as an interstitial, where it may lie lower.", "dopant_density_in_1e14_per_cm2": 1.74, "segregation_energy_eV": {"from the interior of 4H-SiC": {"r2SCAN": -0.12, "HSE06": -0.12}, "from the interior of SiO₂": {"r2SCAN": null, "HSE06": null}}, "potential_step_eV": {"r2SCAN": -0.02, "HSE06": -0.02}, "lowest_site_at_the_interface": {"relaxed_in": "r2SCAN", "place": "the third atomic layer of 4H-SiC", "sort": "in place of Si", "height_over_the_boundary_A": -3.3, "neighbours": "4 C at 1.96 to 2.03 Å", "replaces_atom": 16}, "partition_energy_eV": {"inside SiO₂ less inside 4H-SiC": {"r2SCAN": null, "HSE06": null}}, "at_a_lower_density_in_r2SCAN": {"dopant_density_in_1e14_per_cm2": 0.58, "segregation_energy_eV": {"from the interior of 4H-SiC": -0.12, "from the interior of SiO₂": null}, "potential_step_eV": 0.0, "neighbours_at_the_interface": "4 C at 1.96 to 2.03 Å"}, "sites": [{"relaxed_in": "r2SCAN", "place": "the interior of 4H-SiC", "sort": "in place of Si", "height_over_the_boundary_A": -13.4, "neighbours": "4 C at 1.96 Å", "replaces_atom": 71, "counts_as_the_interface": false, "energy_eV": {"r2SCAN": 0.12, "HSE06": 0.12}}, {"relaxed_in": "r2SCAN", "place": "the interior of 4H-SiC", "sort": "in place of Si", "height_over_the_boundary_A": -10.9, "neighbours": "4 C at 1.95 Å", "replaces_atom": 57, "counts_as_the_interface": false, "energy_eV": {"r2SCAN": 0.15}}, {"relaxed_in": "r2SCAN", "place": "the fifth atomic layer of 4H-SiC", "sort": "in place of Si", "height_over_the_boundary_A": -5.8, "neighbours": "4 C at 1.95 to 1.96 Å", "replaces_atom": 32, "counts_as_the_interface": false, "energy_eV": {"r2SCAN": 0.13}}, {"relaxed_in": "r2SCAN", "place": "the third atomic layer of 4H-SiC", "sort": "in place of Si", "height_over_the_boundary_A": -3.3, "neighbours": "4 C at 1.95 to 1.96 Å", "replaces_atom": 17, "counts_as_the_interface": true, "energy_eV": {"r2SCAN": 0.14}, "potential_step_eV": {"r2SCAN": -0.01}}, {"relaxed_in": "r2SCAN", "place": "the third atomic layer of 4H-SiC", "sort": "in place of Si", "height_over_the_boundary_A": -3.3, "neighbours": "4 C at 1.95 to 1.97 Å", "replaces_atom": 15, "counts_as_the_interface": true, "energy_eV": {"r2SCAN": 0.11, "HSE06": 0.1}, "potential_step_eV": {"r2SCAN": -0.02, "HSE06": -0.02}}, {"relaxed_in": "r2SCAN", "place": "the third atomic layer of 4H-SiC", "sort": "in place of Si", "height_over_the_boundary_A": -3.3, "neighbours": "4 C at 1.96 to 2.03 Å", "replaces_atom": 16, "counts_as_the_interface": true, "energy_eV": {"r2SCAN": 0.0, "HSE06": 0.0}, "potential_step_eV": {"r2SCAN": -0.02, "HSE06": -0.02}}, {"relaxed_in": "r2SCAN", "place": "the first atomic layer of 4H-SiC", "sort": "in place of Si", "height_over_the_boundary_A": -0.7, "neighbours": "1 O at 1.82 Å and 3 C at 1.95 to 1.97 Å", "replaces_atom": 4, "counts_as_the_interface": true, "energy_eV": {"r2SCAN": 0.44}, "potential_step_eV": {"r2SCAN": 0.13}}, {"relaxed_in": "r2SCAN", "place": "the interior of SiO₂", "sort": "in place of Si", "height_over_the_boundary_A": 6.9, "neighbours": "4 O at 1.73 to 1.74 Å", "replaces_atom": 148, "counts_as_the_interface": false, "energy_eV": {"r2SCAN": 2.61, "HSE06": 2.56}}, {"relaxed_in": "r2SCAN", "place": "the interior of SiO₂", "sort": "in place of Si", "height_over_the_boundary_A": 8.6, "neighbours": "4 O at 1.72 to 1.74 Å", "replaces_atom": 164, "counts_as_the_interface": false, "energy_eV": {"r2SCAN": 2.7}}], "change_in_an_electrons_potential_energy": {"about": "In r²SCAN, with the dopant on that lowest site: the median over the other atoms in slices of 4 Å, against the deep atoms of 4H-SiC.", "height_over_the_boundary_A": [-24, -22, -18, -14, -10, -6, -2, 2, 6, 10, 13], "eV": [0.0, 0.0, 0.0, 0.0, 0.0, 0.0, -0.02, -0.02, -0.02, -0.02, -0.02]}, "why_null": ["For r²SCAN's segregation energy from SiO₂, HSE06's segregation energy from SiO₂, r²SCAN's partition energy, HSE06's partition energy and the lower density's energy from SiO₂: such values for the interior of SiO₂ missed measurements by 2.5 eV or more, so the calculated energies in the oxide are given only in sites."], "structures": {"about": "Cartesian positions in Å, both relaxed in r²SCAN. The doped one has the lowest site at the interface, and began from PET-MAD's relaxed structure. Atoms count from 1.", "cell": [[8.1421, 0.0, 0.0], [-4.0711, 7.0513, 0.0], [0.0, 0.0, 53.0045]], "boundary_z": 31.71, "held_atoms": [127, 128, 129, 130, 131, 132, 133, 134, 135, 136, 137, 138, 139, 140, 141, 142, 143, 144, 145, 146, 147, 152, 155, 157, 167, 168, 169, 184, 185, 192, 200, 204, 209], "clean": ["Si 6.969 1.342 30.853", "Si 3.491 5.376 30.814", "Si 4.032 2.375 30.948", "Si 0.632 6.305 31.010", "Si 1.122 3.301 30.806", "Si 1.724 0.345 30.861", "Si -1.759 4.384 30.957", "C 4.659 4.025 30.287", "C 5.204 0.984 30.384", "C 1.739 4.991 30.256", "C -1.143 6.050 30.363", "C 2.331 2.001 30.229", "C -0.636 3.034 30.238", "C 4.061 7.049 30.206", "Si 4.655 4.021 28.390", "Si 5.217 0.991 28.431", "Si 1.734 5.017 28.373", "Si -1.158 6.041 28.423", "Si 2.328 2.005 28.363", "Si -0.610 3.023 28.366", "Si 4.065 7.046 28.348", "C 6.955 1.336 27.750", "C 3.482 5.356 27.740", "C 4.077 2.340 27.756", "C 0.575 6.373 27.769", "C 1.148 3.343 27.737", "C 1.749 0.322 27.743", "C -1.753 4.376 27.749", "Si 6.964 1.335 25.865", "Si 3.483 5.359 25.859", "Si 4.073 2.342 25.868", "Si 0.574 6.375 25.874", "Si 1.154 3.347 25.859", "Si 1.744 0.324 25.861", "Si -1.752 4.368 25.864", "C 2.317 6.706 25.239", "C 5.812 2.685 25.236", "C 2.902 3.680 25.236", "C 3.487 0.665 25.237", "C -0.006 4.697 25.238", "C 0.572 1.667 25.240", "C -2.916 5.702 25.230", "Si 2.319 6.708 23.346", "Si 5.811 2.682 23.345", "Si 2.903 3.685 23.345", "Si 3.486 0.665 23.345", "Si -0.005 4.697 23.346", "Si 0.575 1.671 23.347", "Si -2.914 5.702 23.342", "C 6.973 1.336 22.711", "C 3.483 5.365 22.710", "C 4.067 2.344 22.709", "C 0.576 6.373 22.709", "C 1.157 3.351 22.713", "C 1.740 0.330 22.710", "C -1.749 4.360 22.709", "Si 6.974 1.337 20.826", "Si 3.484 5.367 20.825", "Si 4.067 2.345 20.825", "Si 0.577 6.374 20.825", "Si 1.158 3.352 20.826", "Si 1.740 0.331 20.825", "Si -1.749 4.360 20.825", "C 4.648 4.024 20.198", "C 5.230 1.002 20.197", "C 1.740 5.031 20.198", "C -1.168 6.039 20.197", "C 2.322 2.009 20.198", "C -0.586 3.016 20.198", "C 4.066 7.046 20.198", "Si 4.649 4.025 18.306", "Si 5.230 1.003 18.306", "Si 1.741 5.032 18.306", "Si -1.167 6.039 18.306", "Si 2.322 2.010 18.306", "Si -0.585 3.017 18.306", "Si 4.067 7.047 18.306", "C 6.975 1.339 17.671", "C 3.486 5.368 17.671", "C 4.067 2.346 17.671", "C 0.578 6.375 17.671", "C 1.159 3.353 17.671", "C 1.741 0.331 17.671", "C -1.748 4.361 17.671", "Si 6.976 1.340 15.786", "Si 3.487 5.369 15.786", "Si 4.068 2.347 15.786", "Si 0.579 6.376 15.786", "Si 1.160 3.354 15.786", "Si 1.742 0.332 15.786", "Si -1.748 4.362 15.786", "C 2.324 6.712 15.158", "C 5.813 2.683 15.159", "C 2.905 3.690 15.159", "C 3.487 0.668 15.159", "C -0.003 4.698 15.158", "C 0.579 1.676 15.158", "C -2.911 5.705 15.159", "Si 2.325 6.714 13.267", "Si 5.814 2.684 13.267", "Si 2.906 3.692 13.267", "Si 3.488 0.670 13.267", "Si -0.002 4.699 13.267", "Si 0.580 1.677 13.267", "Si -2.910 5.706 13.267", "C 6.977 1.341 12.632", "C 3.488 5.370 12.632", "C 4.069 2.348 12.632", "C 0.580 6.378 12.632", "C 1.162 3.356 12.632", "C 1.743 0.334 12.632", "C -1.746 4.363 12.632", "Si 6.978 1.342 10.748", "Si 3.489 5.371 10.748", "Si 4.070 2.349 10.748", "Si 0.581 6.379 10.748", "Si 1.162 3.357 10.748", "Si 1.744 0.335 10.748", "Si -1.746 4.364 10.748", "C 4.652 4.028 10.119", "C 5.233 1.006 10.119", "C 1.744 5.036 10.119", "C -1.164 6.043 10.119", "C 2.326 2.014 10.119", "C -0.582 3.021 10.119", "C 4.070 7.050 10.119", "Si 4.653 4.029 8.230", "Si 5.234 1.007 8.230", "Si 1.745 5.037 8.230", "Si -1.163 6.044 8.230", "Si 2.326 2.015 8.230", "Si -0.582 3.022 8.230", "Si 0.000 0.000 8.230", "C 6.979 1.343 7.600", "C 3.489 5.372 7.600", "C 4.071 2.350 7.600", "C 0.582 6.380 7.600", "C 1.163 3.358 7.600", "C 1.745 0.336 7.600", "C -1.745 4.365 7.600", "H 6.979 1.343 6.500", "H 3.489 5.372 6.500", "H 4.071 2.350 6.500", "H 0.582 6.380 6.500", "H 1.163 3.358 6.500", "H 1.745 0.336 6.500", "H -1.745 4.365 6.500", "Si 2.563 0.728 38.638", "Si -1.927 4.699 34.192", "Si -1.188 3.222 40.634", "Si 5.130 0.750 40.092", "Si 1.075 5.121 44.798", "Si -3.069 6.797 43.094", "Si 3.057 0.269 35.656", "Si 4.075 5.127 45.480", "Si 0.881 3.168 38.466", "Si 5.266 2.321 45.052", "Si 4.109 0.319 43.062", "Si -0.133 2.640 43.527", "Si 6.067 0.109 36.012", "Si -0.469 2.518 35.672", "Si 2.620 5.672 38.613", "Si 2.238 5.508 33.497", "Si -2.927 5.690 40.315", "Si 0.506 1.630 33.084", "Si 3.608 3.040 34.085", "H 4.682 5.982 46.504", "H -0.033 5.369 45.731", "H 5.570 1.345 46.106", "O -1.750 6.455 39.523", "O 4.087 1.193 38.930", "O -1.762 4.517 32.585", "O 0.964 3.048 32.415", "O -1.464 6.823 43.211", "O 4.400 0.659 41.521", "O -0.224 3.769 39.466", "O 3.928 2.509 32.571", "O 2.598 6.550 34.653", "O 0.910 6.026 32.643", "O -2.345 4.309 40.908", "O 1.534 0.516 32.488", "O 0.241 2.743 37.068", "O 2.285 0.479 37.065", "O -1.512 2.813 44.337", "O 4.529 5.576 43.989", "O 0.378 1.120 43.651", "O 2.001 4.269 38.153", "O 3.469 5.469 32.439", "O -3.492 6.573 41.548", "O -0.336 3.011 41.977", "O 0.444 6.744 36.070", "O 4.530 3.593 45.716", "O -1.804 6.224 34.747", "O 2.324 4.043 34.214", "O -0.728 3.915 34.934", "O 4.848 3.941 34.616", "O 3.303 1.703 34.938", "O 1.051 6.228 43.601", "O 7.148 1.357 32.490", "O 2.467 5.239 45.605", "O 0.491 1.647 34.682", "O 6.319 1.827 40.148", "O 2.778 6.615 37.312", "O 4.284 1.660 43.942", "O 1.674 6.361 39.721", "O 1.541 1.866 39.154", "O 4.055 5.384 39.257", "O 6.295 1.707 35.925", "O 0.965 3.634 44.163"], "doped": ["Si 6.987 1.353 30.870", "Si 3.498 5.387 30.808", "Si 4.036 2.390 30.961", "Si 0.637 6.306 31.023", "Si 1.134 3.312 30.797", "Si 1.737 0.354 30.852", "Si -1.753 4.393 30.948", "C 4.666 4.034 30.278", "C 5.213 0.993 30.465", "C 1.747 5.003 30.247", "C -1.132 6.057 30.352", "C 2.343 2.011 30.219", "C -0.627 3.041 30.231", "C 4.070 7.061 30.201", "Si 4.654 4.041 28.378", "Ge 5.226 1.000 28.436", "Si 1.745 5.017 28.360", "Si -1.154 6.035 28.409", "Si 2.328 2.017 28.349", "Si -0.594 3.039 28.355", "Si 4.088 7.059 28.338", "C 7.024 1.358 27.717", "C 3.490 5.378 27.728", "C 4.046 2.394 27.721", "C 0.565 6.324 27.734", "C 1.157 3.352 27.722", "C 1.769 0.326 27.732", "C -1.753 4.376 27.737", "Si 6.981 1.345 25.840", "Si 3.491 5.370 25.845", "Si 4.075 2.356 25.843", "Si 0.580 6.374 25.849", "Si 1.162 3.355 25.841", "Si 1.755 0.330 25.847", "Si -1.746 4.373 25.849", "C 2.325 6.715 25.223", "C 5.819 2.691 25.219", "C 2.908 3.694 25.213", "C 3.497 0.672 25.220", "C -0.001 4.699 25.216", "C 0.587 1.674 25.217", "C -2.907 5.709 25.215", "Si 2.327 6.715 23.328", "Si 5.819 2.688 23.327", "Si 2.909 3.694 23.324", "Si 3.494 0.671 23.327", "Si 0.001 4.700 23.325", "Si 0.586 1.677 23.326", "Si -2.906 5.708 23.325", "C 6.982 1.343 22.694", "C 3.491 5.373 22.692", "C 4.074 2.350 22.692", "C 0.584 6.379 22.692", "C 1.165 3.357 22.691", "C 1.749 0.335 22.691", "C -1.743 4.365 22.690", "Si 6.982 1.343 20.808", "Si 3.492 5.372 20.807", "Si 4.074 2.350 20.807", "Si 0.584 6.379 20.807", "Si 1.165 3.357 20.806", "Si 1.748 0.335 20.807", "Si -1.743 4.365 20.806", "C 4.655 4.029 20.179", "C 5.237 1.007 20.179", "C 1.747 5.036 20.179", "C -1.160 6.043 20.179", "C 2.329 2.014 20.179", "C -0.579 3.021 20.179", "C 4.074 7.051 20.180", "Si 4.655 4.029 18.288", "Si 5.237 1.007 18.288", "Si 1.747 5.036 18.288", "Si -1.161 6.043 18.288", "Si 2.329 2.014 18.288", "Si -0.579 3.021 18.288", "Si 4.073 7.051 18.288", "C 6.981 1.342 17.654", "C 3.492 5.372 17.654", "C 4.073 2.350 17.654", "C 0.584 6.379 17.653", "C 1.165 3.357 17.654", "C 1.747 0.335 17.654", "C -1.743 4.364 17.654", "Si 6.981 1.343 15.769", "Si 3.491 5.372 15.769", "Si 4.073 2.350 15.769", "Si 0.583 6.379 15.769", "Si 1.165 3.357 15.769", "Si 1.747 0.335 15.769", "Si -1.743 4.365 15.769", "C 2.328 6.715 15.141", "C 5.818 2.686 15.141", "C 2.910 3.693 15.141", "C 3.491 0.671 15.141", "C 0.002 4.700 15.141", "C 0.583 1.678 15.141", "C -2.906 5.708 15.141", "Si 2.327 6.715 13.250", "Si 5.817 2.686 13.250", "Si 2.909 3.693 13.250", "Si 3.491 0.671 13.250", "Si 0.001 4.700 13.250", "Si 0.583 1.679 13.250", "Si -2.907 5.708 13.250", "C 6.980 1.343 12.615", "C 3.491 5.372 12.616", "C 4.072 2.350 12.616", "C 0.583 6.379 12.616", "C 1.164 3.357 12.616", "C 1.746 0.335 12.616", "C -1.744 4.365 12.616", "Si 6.979 1.343 10.731", "Si 3.490 5.372 10.731", "Si 4.071 2.350 10.731", "Si 0.582 6.379 10.731", "Si 1.163 3.358 10.731", "Si 1.745 0.336 10.731", "Si -1.745 4.365 10.731", "C 4.653 4.029 10.102", "C 5.234 1.007 10.102", "C 1.745 5.036 10.102", "C -1.163 6.044 10.102", "C 2.326 2.014 10.102", "C -0.582 3.022 10.102", "C 4.071 7.051 10.102", "Si 4.653 4.029 8.214", "Si 5.234 1.007 8.214", "Si 1.745 5.037 8.214", "Si -1.163 6.044 8.214", "Si 2.326 2.015 8.214", "Si -0.582 3.022 8.214", "Si 0.000 0.000 8.214", "C 6.979 1.343 7.584", "C 3.489 5.372 7.584", "C 4.071 2.350 7.584", "C 0.582 6.380 7.584", "C 1.163 3.358 7.584", "C 1.745 0.336 7.584", "C -1.745 4.365 7.584", "H 6.979 1.343 6.484", "H 3.489 5.372 6.484", "H 4.071 2.350 6.484", "H 0.582 6.380 6.484", "H 1.163 3.358 6.484", "H 1.745 0.336 6.484", "H -1.745 4.365 6.484", "Si 2.570 0.735 38.637", "Si -1.912 4.709 34.186", "Si -1.179 3.230 40.634", "Si 5.137 0.759 40.091", "Si 1.075 5.121 44.798", "Si -3.067 6.798 43.095", "Si 3.075 0.277 35.657", "Si 4.075 5.127 45.480", "Si 0.890 3.180 38.465", "Si 5.266 2.321 45.052", "Si 4.111 0.320 43.061", "Si -0.132 2.639 43.528", "Si 6.085 0.118 36.008", "Si -0.449 2.528 35.665", "Si 2.633 5.682 38.609", "Si 2.245 5.511 33.500", "Si -2.918 5.699 40.316", "Si 0.540 1.645 33.086", "Si 3.621 3.056 34.098", "H 4.682 5.982 46.504", "H -0.033 5.369 45.731", "H 5.570 1.345 46.106", "O -1.741 6.465 39.526", "O 4.093 1.203 38.931", "O -1.760 4.527 32.577", "O 0.990 3.062 32.408", "O -1.462 6.824 43.207", "O 4.409 0.661 41.520", "O -0.213 3.778 39.468", "O 3.925 2.539 32.580", "O 2.610 6.562 34.645", "O 0.907 6.011 32.653", "O -2.333 4.320 40.911", "O 1.560 0.527 32.481", "O 0.252 2.766 37.064", "O 2.297 0.482 37.063", "O -1.512 2.813 44.337", "O 4.529 5.576 43.989", "O 0.380 1.119 43.655", "O 2.014 4.277 38.156", "O 3.469 5.477 32.433", "O -3.490 6.579 41.548", "O -0.332 3.008 41.977", "O 0.462 6.754 36.073", "O 4.531 3.593 45.716", "O -1.782 6.234 34.742", "O 2.334 4.054 34.230", "O -0.711 3.920 34.917", "O 4.862 3.959 34.622", "O 3.325 1.714 34.946", "O 1.052 6.228 43.601", "O 7.181 1.372 32.503", "O 2.467 5.239 45.605", "O 0.524 1.659 34.685", "O 6.323 1.840 40.143", "O 2.797 6.621 37.305", "O 4.284 1.660 43.942", "O 1.686 6.373 39.714", "O 1.544 1.873 39.148", "O 4.066 5.391 39.256", "O 6.317 1.716 35.919", "O 0.965 3.634 44.163"]}, "run_times": ["r²SCAN relaxation in our DFT code, 18 runs (209 atoms): 86 to 401 s each on 16 vCPUs (AMD EPYC).", "search of the dopant's sites with the learned potential PET-MAD (209 atoms): 394 s on 16 vCPUs (Intel Xeon).", "r²SCAN single point in our DFT code, 20 runs (209 atoms): 41 to 499 s each on 16 vCPUs (AMD EPYC).", "HSE06 single point in our DFT code, 5 runs (209 atoms): 141 to 190 s each on 32 vCPUs (AMD EPYC).", "HSE06 single point in our DFT code, 5 runs (209 atoms): 117 to 137 s each on 16 vCPUs (AMD EPYC).", "r²SCAN relaxation in our DFT code, 4 runs (627 atoms): 175 to 853 s each on 32 vCPUs (AMD EPYC).", "r²SCAN single point in our DFT code, 4 runs (627 atoms): 201 to 650 s each on 32 vCPUs (AMD EPYC).", "r²SCAN band edges of a bulk crystal in our DFT code, 2 runs (8 atoms): 5 to 8 s each on 16 vCPUs (AMD EPYC).", "HSE06 band edges of a bulk crystal in our DFT code (8 atoms): 15 s on 16 vCPUs (AMD EPYC)."]}